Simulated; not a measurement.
{"material": "amorphous Nd₀.₉Al₀.₁O₁.₅ on GaN", "family": "amorphous insulators on GaN and silicon carbide", "design": {"channel": "GaN", "host": "Nd", "guest": "Al", "share": 0.1, "nitrogen": 0}, "what": "one periodic stack of amorphous Nd₀.₉Al₀.₁O₁.₅ and GaN(0001), with two interfaces", "formula": "Al4Ga120Nd36H18N120O69", "method": "Quenched from the melt with the learned potential PET-MAD, and partly relaxed in r²SCAN (our DFT code) with the channel's inner planes held. The barriers use this stack's line-up, HSE06 edges for the channel, and dielectric-dependent PBE0 edges for the vibrating glass. The channel is two mirrored halves, whose backs are capped with hydrogen and face each other across a gap.", "check_against_measurements": {"summary": "Barriers for holes were compared with 18 photoemission values from three groups, mostly of simple oxides on GaN. A change of insulator within one group's values was 0.63 eV off, against 1.03 eV for predicting no change, but among the metal oxides alone it was hardly better than predicting no change. Barriers for electrons failed the same check (1.6 eV off, no better than no change), and oxynitrides, the interface's own dipole and the other properties are unchecked.", "properties": {"barrier for holes": {"bar": "missed, with an error in a change of 0.63 eV, where 0.5 was allowed and predicting no change gives 1.03", "least_change_taken_as_resolved": "0.65 eV"}}, "failed": {"barrier for electrons": "an error in a change of 1.63 eV, against a bar of 0.50 and 1.60 for predicting no change"}}, "known_limit": "Against 12 measured cases on GaN and SiC, ten of this method's conduction edges were within about 0.8 eV, as often high as low. MgO's was about 3 eV too low, and that of an oxide of Al and Ti 1.5 eV too high. So a change in the barrier for electrons between insulators was no better than predicting none. Where our DFT code holds a lanthanide's 4f shell in the core, it uses pslibrary's PAW files with an added f projector. That projector was set by agreement with VASP, so a repeat in VASP isn't wholly independent.", "caveats": ["The learned potential treated Nd as La. DFT has Nd with its 4f shell in the core, so the edges leave out any 4f levels.", "By our own rule, a cell is partly crystallised if its cations' strongest Bragg peak is over half a perfect crystal's. Glassy ones have 0.15 to 0.4 of it, and some lie between.", "The hybrid's gaps of these glasses can miss those of real films by about 2 eV either way. Silica's is 9.9 eV against a measured 8.9 (Afanas'ev and Stesmans, 2000), and MgO's barriers on GaN are 2.3 eV for holes and 0.1 for electrons, against a measured 1.2 and 2.8 (Supardan and colleagues, 2019)."], "quench_ps": 13.8, "partly_crystallised": false, "strongest_bragg_peak_of_the_cations": 0.27, "barriers_ev": {"electrons": 1.632, "holes": 0.451}, "r2scan_gap_at_one_k_point_ev": 2.173, "largest_force_left_ev_angstrom": 0.208, "structure_from_learned_potential": {"lattice_angstrom": [[9.567, 5.524, 0.0], [-9.567, 5.524, 0.0], [0.0, 0.0, 47.672]], "sites_fractional": [["Ga", 0.0041, 0.504, 0.5814], ["Ga", 0.1705, 0.8312, 0.5891], ["Ga", 0.9867, 0.9845, 0.5854], ["Ga", 0.1644, 0.3275, 0.5916], ["Ga", 0.3442, 0.6613, 0.5907], ["Ga", 0.3416, 0.1748, 0.5899], ["Ga", 0.5098, 0.505, 0.59], ["Ga", 0.6701, 0.8396, 0.5795], ["Ga", 0.503, 0.0082, 0.5895], ["Ga", 0.6784, 0.3444, 0.5904], ["Ga", 0.8448, 0.696, 0.5884], ["Ga", 0.8276, 0.1622, 0.5889], ["N", 0.178, 0.6668, 0.5759], ["N", 0.3338, 0.0028, 0.5758], ["N", 0.1617, 0.1595, 0.5771], ["N", 0.3347, 0.4922, 0.5762], ["N", 0.5003, 0.8372, 0.5753], ["N", 0.509, 0.339, 0.5759], ["N", 0.6703, 0.6713, 0.5737], ["N", 0.8354, 0.005, 0.5718], ["N", 0.6689, 0.1736, 0.5751], ["N", 0.8415, 0.5179, 0.5765], ["N", 0.014, 0.8358, 0.5717], ["N", 0.9988, 0.3324, 0.5762], ["Ga", 0.1701, 0.6691, 0.5337], ["Ga", 0.3329, 0.0009, 0.5347], ["Ga", 0.1671, 0.166, 0.535], ["Ga", 0.3334, 0.4985, 0.535], ["Ga", 0.4976, 0.8341, 0.5335], ["Ga", 0.501, 0.3337, 0.5347], ["Ga", 0.6665, 0.6647, 0.5327], ["Ga", 0.8352, 0.0023, 0.5316], ["Ga", 0.6664, 0.1674, 0.5345], ["Ga", 0.8321, 0.5018, 0.5339], ["Ga", 0.0019, 0.8332, 0.5323], ["Ga", 0.0003, 0.3311, 0.5339], ["N", 0.0, 0.5, 0.5207], ["N", 0.1667, 0.8333, 0.5207], ["N", 0.0, 0.0, 0.5207], ["N", 0.1667, 0.3333, 0.5207], ["N", 0.3333, 0.6667, 0.5207], ["N", 0.3333, 0.1667, 0.5207], ["N", 0.5, 0.5, 0.5207], ["N", 0.6667, 0.8333, 0.5207], ["N", 0.5, 0.0, 0.5207], ["N", 0.6667, 0.3333, 0.5207], ["N", 0.8333, 0.6667, 0.5207], ["N", 0.8333, 0.1667, 0.5207], ["Ga", 0.0, 0.5, 0.4796], ["Ga", 0.1667, 0.8333, 0.4796], ["Ga", 0.0, 0.0, 0.4796], ["Ga", 0.1667, 0.3333, 0.4796], ["Ga", 0.3333, 0.6667, 0.4796], ["Ga", 0.3333, 0.1667, 0.4796], ["Ga", 0.5, 0.5, 0.4796], ["Ga", 0.6667, 0.8333, 0.4796], ["Ga", 0.5, 0.0, 0.4796], ["Ga", 0.6667, 0.3333, 0.4796], ["Ga", 0.8333, 0.6667, 0.4796], ["Ga", 0.8333, 0.1667, 0.4796], ["N", 0.1667, 0.6667, 0.4662], ["N", 0.3333, 1.0, 0.4662], ["N", 0.1667, 0.1667, 0.4662], ["N", 0.3333, 0.5, 0.4662], ["N", 0.5, 0.8333, 0.4662], ["N", 0.5, 0.3333, 0.4662], ["N", 0.6667, 0.6667, 0.4662], ["N", 0.8333, 1.0, 0.4662], ["N", 0.6667, 0.1667, 0.4662], ["N", 0.8333, 0.5, 0.4662], ["N", 0.0, 0.8333, 0.4662], ["N", 1.0, 0.3333, 0.4662], ["Ga", 0.1667, 0.6667, 0.4251], ["Ga", 0.3333, 1.0, 0.4251], ["Ga", 0.1667, 0.1667, 0.4251], ["Ga", 0.3333, 0.5, 0.4251], ["Ga", 0.5, 0.8333, 0.4251], ["Ga", 0.5, 0.3333, 0.4251], ["Ga", 0.6667, 0.6667, 0.4251], ["Ga", 0.8333, 1.0, 0.4251], ["Ga", 0.6667, 0.1667, 0.4251], ["Ga", 0.8333, 0.5, 0.4251], ["Ga", 0.0, 0.8333, 0.4251], ["Ga", 1.0, 0.3333, 0.4251], ["N", 0.0, 0.5, 0.4117], ["N", 0.1667, 0.8333, 0.4117], ["N", 0.0, 0.0, 0.4117], ["N", 0.1667, 0.3333, 0.4117], ["N", 0.3333, 0.6667, 0.4117], ["N", 0.3333, 0.1667, 0.4117], ["N", 0.5, 0.5, 0.4117], ["N", 0.6667, 0.8333, 0.4117], ["N", 0.5, 0.0, 0.4117], ["N", 0.6667, 0.3333, 0.4117], ["N", 0.8333, 0.6667, 0.4117], ["N", 0.8333, 0.1667, 0.4117], ["Ga", 0.0, 0.5, 0.3706], ["Ga", 0.1667, 0.8333, 0.3706], ["Ga", 0.0, 0.0, 0.3706], ["Ga", 0.1667, 0.3333, 0.3706], ["Ga", 0.3333, 0.6667, 0.3706], ["Ga", 0.3333, 0.1667, 0.3706], ["Ga", 0.5, 0.5, 0.3706], ["Ga", 0.6667, 0.8333, 0.3706], ["Ga", 0.5, 0.0, 0.3706], ["Ga", 0.6667, 0.3333, 0.3706], ["Ga", 0.8333, 0.6667, 0.3706], ["Ga", 0.8333, 0.1667, 0.3706], ["N", 0.1667, 0.6667, 0.3572], ["N", 0.3333, 1.0, 0.3572], ["N", 0.1667, 0.1667, 0.3572], ["N", 0.3333, 0.5, 0.3572], ["N", 0.5, 0.8333, 0.3572], ["N", 0.5, 0.3333, 0.3572], ["N", 0.6667, 0.6667, 0.3572], ["N", 0.8333, 1.0, 0.3572], ["N", 0.6667, 0.1667, 0.3572], ["N", 0.8333, 0.5, 0.3572], ["N", 0.0, 0.8333, 0.3572], ["N", 1.0, 0.3333, 0.3572], ["H", 0.3333, 1.0, 0.3358], ["H", 0.1667, 0.1667, 0.3358], ["H", 0.3333, 0.5, 0.3358], ["H", 0.5, 0.8333, 0.3358], ["H", 0.6667, 0.6667, 0.3358], ["H", 0.6667, 0.1667, 0.3358], ["H", 0.8333, 0.5, 0.3358], ["H", 0.0, 0.8333, 0.3358], ["H", 1.0, 0.3333, 0.3358], ["Ga", 0.9926, 0.4991, 0.997], ["Ga", 0.1727, 0.8316, 0.0014], ["Ga", 0.0068, 0.9991, 0.9966], ["Ga", 0.1621, 0.3278, 0.9984], ["Ga", 0.329, 0.6591, 0.9986], ["Ga", 0.3356, 0.1642, 0.9993], ["Ga", 0.5024, 0.4983, 0.9974], ["Ga", 0.6654, 0.8296, 0.0005], ["Ga", 0.508, 0.9993, 0.9991], ["Ga", 0.6661, 0.3328, 0.0092], ["Ga", 0.832, 0.6686, 0.0045], ["Ga", 0.8389, 0.1691, 0.009], ["N", 0.1626, 0.6592, 0.0129], ["N", 0.3409, 0.0, 0.0131], ["N", 0.1675, 0.1631, 0.0127], ["N", 0.333, 0.4935, 0.012], ["N", 0.4974, 0.8291, 0.0131], ["N", 0.4994, 0.333, 0.0139], ["N", 0.662, 0.6637, 0.0144], ["N", 0.838, 0.9997, 0.0124], ["N", 0.6697, 0.1669, 0.0152], ["N", 0.8325, 0.4995, 0.015], ["N", 0.0047, 0.8356, 0.0142], ["N", 0.0019, 0.3393, 0.0137], ["Ga", 0.1667, 0.6656, 0.054], ["Ga", 0.3343, 0.0003, 0.0542], ["Ga", 0.1662, 0.1658, 0.0536], ["Ga", 0.3336, 0.4994, 0.0534], ["Ga", 0.4987, 0.832, 0.054], ["Ga", 0.497, 0.3338, 0.0553], ["Ga", 0.6646, 0.6654, 0.0549], ["Ga", 0.8345, 0.997, 0.055], ["Ga", 0.665, 0.1646, 0.0569], ["Ga", 0.8361, 0.5018, 0.056], ["Ga", 0.002, 0.8353, 0.0548], ["Ga", 0.0038, 0.3375, 0.0552], ["N", 0.0, 0.5, 0.0679], ["N", 0.1667, 0.8333, 0.0679], ["N", 0.0, 0.0, 0.0679], ["N", 0.1667, 0.3333, 0.0679], ["N", 0.3333, 0.6667, 0.0679], ["N", 0.3333, 0.1667, 0.0679], ["N", 0.5, 0.5, 0.0679], ["N", 0.6667, 0.8333, 0.0679], ["N", 0.5, 0.0, 0.0679], ["N", 0.6667, 0.3333, 0.0679], ["N", 0.8333, 0.6667, 0.0679], ["N", 0.8333, 0.1667, 0.0679], ["Ga", 0.0, 0.5, 0.109], ["Ga", 0.1667, 0.8333, 0.109], ["Ga", 0.0, 0.0, 0.109], ["Ga", 0.1667, 0.3333, 0.109], ["Ga", 0.3333, 0.6667, 0.109], ["Ga", 0.3333, 0.1667, 0.109], ["Ga", 0.5, 0.5, 0.109], ["Ga", 0.6667, 0.8333, 0.109], ["Ga", 0.5, 0.0, 0.109], ["Ga", 0.6667, 0.3333, 0.109], ["Ga", 0.8333, 0.6667, 0.109], ["Ga", 0.8333, 0.1667, 0.109], ["N", 0.1667, 0.6667, 0.1224], ["N", 0.3333, 1.0, 0.1224], ["N", 0.1667, 0.1667, 0.1224], ["N", 0.3333, 0.5, 0.1224], ["N", 0.5, 0.8333, 0.1224], ["N", 0.5, 0.3333, 0.1224], ["N", 0.6667, 0.6667, 0.1224], ["N", 0.8333, 1.0, 0.1224], ["N", 0.6667, 0.1667, 0.1224], ["N", 0.8333, 0.5, 0.1224], ["N", 0.0, 0.8333, 0.1224], ["N", 1.0, 0.3333, 0.1224], ["Ga", 0.1667, 0.6667, 0.1634], ["Ga", 0.3333, 1.0, 0.1634], ["Ga", 0.1667, 0.1667, 0.1634], ["Ga", 0.3333, 0.5, 0.1634], ["Ga", 0.5, 0.8333, 0.1634], ["Ga", 0.5, 0.3333, 0.1634], ["Ga", 0.6667, 0.6667, 0.1634], ["Ga", 0.8333, 1.0, 0.1634], ["Ga", 0.6667, 0.1667, 0.1634], ["Ga", 0.8333, 0.5, 0.1634], ["Ga", 0.0, 0.8333, 0.1634], ["Ga", 1.0, 0.3333, 0.1634], ["N", 0.0, 0.5, 0.1769], ["N", 0.1667, 0.8333, 0.1769], ["N", 0.0, 0.0, 0.1769], ["N", 0.1667, 0.3333, 0.1769], ["N", 0.3333, 0.6667, 0.1769], ["N", 0.3333, 0.1667, 0.1769], ["N", 0.5, 0.5, 0.1769], ["N", 0.6667, 0.8333, 0.1769], ["N", 0.5, 0.0, 0.1769], ["N", 0.6667, 0.3333, 0.1769], ["N", 0.8333, 0.6667, 0.1769], ["N", 0.8333, 0.1667, 0.1769], ["Ga", 0.0, 0.5, 0.2179], ["Ga", 0.1667, 0.8333, 0.2179], ["Ga", 0.0, 0.0, 0.2179], ["Ga", 0.1667, 0.3333, 0.2179], ["Ga", 0.3333, 0.6667, 0.2179], ["Ga", 0.3333, 0.1667, 0.2179], ["Ga", 0.5, 0.5, 0.2179], ["Ga", 0.6667, 0.8333, 0.2179], ["Ga", 0.5, 0.0, 0.2179], ["Ga", 0.6667, 0.3333, 0.2179], ["Ga", 0.8333, 0.6667, 0.2179], ["Ga", 0.8333, 0.1667, 0.2179], ["N", 0.1667, 0.6667, 0.2313], ["N", 0.3333, 1.0, 0.2313], ["N", 0.1667, 0.1667, 0.2313], ["N", 0.3333, 0.5, 0.2313], ["N", 0.5, 0.8333, 0.2313], ["N", 0.5, 0.3333, 0.2313], ["N", 0.6667, 0.6667, 0.2313], ["N", 0.8333, 1.0, 0.2313], ["N", 0.6667, 0.1667, 0.2313], ["N", 0.8333, 0.5, 0.2313], ["N", 0.0, 0.8333, 0.2313], ["N", 1.0, 0.3333, 0.2313], ["H", 0.3333, 1.0, 0.2527], ["H", 0.1667, 0.1667, 0.2527], ["H", 0.3333, 0.5, 0.2527], ["H", 0.5, 0.8333, 0.2527], ["H", 0.6667, 0.6667, 0.2527], ["H", 0.6667, 0.1667, 0.2527], ["H", 0.8333, 0.5, 0.2527], ["H", 0.0, 0.8333, 0.2527], ["H", 1.0, 0.3333, 0.2527], ["O", 0.0467, 0.5876, 0.8043], ["Nd", 0.9386, 0.5889, 0.8455], ["O", 0.2133, 0.3214, 0.6997], ["Nd", 0.3445, 0.8141, 0.6543], ["O", 0.4907, 0.3428, 0.687], ["Nd", 0.1389, 0.0108, 0.6449], ["O", 0.1284, 0.2038, 0.8555], ["O", 0.6721, 0.3852, 0.7424], ["O", 0.9002, 0.0301, 0.8971], ["O", 0.1458, 0.6171, 0.8665], ["O", 0.7446, 0.7014, 0.7509], ["O", 0.2911, 0.7504, 0.7017], ["Nd", 0.9599, 0.335, 0.7993], ["O", 0.9432, 0.1226, 0.7877], ["O", 0.3521, 0.2023, 0.6287], ["O", 0.7536, 0.0704, 0.8463], ["Nd", 0.5149, 0.6902, 0.9329], ["Nd", 0.3649, 0.4282, 0.6568], ["O", 0.7736, 0.3173, 0.6835], ["O", 0.807, 0.6855, 0.6713], ["O", 0.9442, 0.4858, 0.9597], ["Nd", 0.1376, 0.5066, 0.715], ["O", 0.9805, 0.7265, 0.9193], ["O", 0.388, 0.8587, 0.8082], ["O", 0.8974, 0.3646, 0.8455], ["Nd", 0.9954, 0.0164, 0.8218], ["O", 0.0051, 0.8743, 0.7859], ["O", 0.3921, 0.0969, 0.7551], ["Nd", 0.6687, 0.2151, 0.8674], ["O", 0.7248, 0.6629, 0.8499], ["O", 0.2405, 0.1139, 0.9062], ["O", 0.0752, 0.4922, 0.667], ["O", 0.9755, 0.4285, 0.7526], ["Nd", 0.7612, 0.2322, 0.732], ["Nd", 0.9381, 0.239, 0.6588], ["Nd", 0.5498, 0.2046, 0.6573], ["O", 0.1654, 0.827, 0.9626], ["O", 0.3604, 0.1784, 0.9616], ["Nd", 0.2543, 0.9638, 0.7922], ["O", 0.4989, 0.1493, 0.8271], ["Al", 0.0652, 0.1529, 0.7045], ["Nd", 0.3853, 0.0153, 0.933], ["O", 0.42, 0.3919, 0.7697], ["O", 0.6737, 0.8396, 0.9625], ["O", 0.8023, 0.2371, 0.9084], ["O", 0.0048, 0.0641, 0.6724], ["Nd", 0.6849, 0.5555, 0.7101], ["O", 0.9311, 0.1838, 0.7146], ["Nd", 0.2903, 0.31, 0.9338], ["Nd", 0.6952, 0.8595, 0.8684], ["Nd", 0.3425, 0.1938, 0.8577], ["O", 0.4526, 0.4262, 0.8838], ["O", 0.5188, 0.4943, 0.9586], ["Nd", 0.0409, 0.9359, 0.8945], ["O", 0.6664, 0.9649, 0.7508], ["O", 0.3828, 0.6621, 0.6279], ["O", 0.3019, 0.8052, 0.9103], ["Al", 0.6347, 0.5422, 0.8774], ["O", 0.1097, 0.0573, 0.7276], ["O", 0.1954, 0.4325, 0.9035], ["O", 0.8413, 0.6769, 0.9665], ["O", 0.482, 0.0129, 0.627], ["Nd", 0.3048, 0.4969, 0.8585], ["O", 0.0045, 0.9653, 0.9579], ["O", 0.1806, 0.7731, 0.7598], ["O", 0.7287, 0.4521, 0.8821], ["O", 0.7269, 0.3681, 0.6276], ["Nd", 0.2667, 0.6491, 0.7855], ["O", 0.9765, 0.6433, 0.7117], ["Nd", 0.51, 0.7859, 0.7186], ["O", 0.2884, 0.0002, 0.6767], ["O", 0.7661, 0.5185, 0.8026], ["Nd", 0.6777, 0.775, 0.6513], ["Nd", 0.9272, 0.6187, 0.7643], ["O", 0.4489, 0.077, 0.8852], ["Nd", 0.1379, 0.5995, 0.9274], ["O", 0.8837, 0.8504, 0.6156], ["Al", 0.0018, 0.8056, 0.9532], ["Nd", 0.3309, 0.8438, 0.8632], ["Nd", 0.7751, 0.055, 0.9381], ["Nd", 0.9083, 0.5507, 0.6604], ["O", 0.3165, 0.6395, 0.9603], ["O", 0.6827, 0.6575, 0.9066], ["O", 0.118, 0.2902, 0.9616], ["Nd", 0.6388, 0.6286, 0.802], ["O", 0.5574, 0.5439, 0.6271], ["O", 0.6108, 0.9025, 0.9083], ["O", 0.5751, 0.8907, 0.6753], ["O", 0.564, 0.0361, 0.9624], ["Nd", 0.3624, 0.2579, 0.729], ["Al", 0.3116, 0.3442, 0.7997], ["Nd", 0.1768, 0.8684, 0.7171], ["O", 0.7279, 0.2178, 0.7826], ["O", 0.136, 0.8011, 0.6274], ["Nd", 0.9841, 0.2622, 0.8803], ["O", 0.1479, 0.3054, 0.6296], ["O", 0.7373, 0.8596, 0.8077], ["Nd", 0.5723, 0.2986, 0.7884], ["O", 0.5325, 0.6238, 0.6887], ["O", 0.4439, 0.4186, 0.8261], ["O", 0.2368, 0.1629, 0.8054], ["O", 0.3336, 0.602, 0.7444], ["Nd", 0.8762, 0.9489, 0.7542], ["O", 0.463, 0.7242, 0.8552], ["Nd", 0.6333, 0.996, 0.8008], ["O", 0.2143, 0.4281, 0.8069], ["O", 0.8038, 0.1058, 0.6249], ["O", 0.1461, 0.9263, 0.8507], ["Nd", 0.7564, 0.513, 0.9329]]}, "structure_after_r2scan": {"lattice_angstrom": [[9.567, 5.524, 0.0], [-9.567, 5.524, 0.0], [0.0, 0.0, 47.672]], "sites_fractional": [["Ga", 0.0054, 0.5069, 0.5821], ["Ga", 0.1713, 0.837, 0.5903], ["Ga", 0.9866, 0.9909, 0.5854], ["Ga", 0.1646, 0.3289, 0.5928], ["Ga", 0.3411, 0.663, 0.5917], ["Ga", 0.3433, 0.1767, 0.5906], ["Ga", 0.5071, 0.5079, 0.5907], ["Ga", 0.6839, 0.8388, 0.5862], ["Ga", 0.5046, 0.0075, 0.5906], ["Ga", 0.6769, 0.3456, 0.5913], ["Ga", 0.8344, 0.6881, 0.5871], ["Ga", 0.8284, 0.1674, 0.5893], ["N", 0.1766, 0.6723, 0.5761], ["N", 0.3357, 0.0049, 0.576], ["N", 0.1641, 0.1621, 0.5774], ["N", 0.3321, 0.4939, 0.5767], ["N", 0.5084, 0.8373, 0.5776], ["N", 0.5083, 0.3416, 0.5763], ["N", 0.6641, 0.6661, 0.5724], ["N", 0.8356, 0.0102, 0.5722], ["N", 0.6675, 0.1756, 0.5755], ["N", 0.8404, 0.5159, 0.5762], ["N", 0.0086, 0.837, 0.5737], ["N", 0.0012, 0.3361, 0.5764], ["Ga", 0.1705, 0.6697, 0.5342], ["Ga", 0.3339, 0.0014, 0.5352], ["Ga", 0.1674, 0.1667, 0.5353], ["Ga", 0.3334, 0.4989, 0.5356], ["Ga", 0.501, 0.8344, 0.5355], ["Ga", 0.5013, 0.3348, 0.5353], ["Ga", 0.6651, 0.6655, 0.5328], ["Ga", 0.8332, 0.0013, 0.5325], ["Ga", 0.666, 0.1675, 0.5349], ["Ga", 0.8319, 0.5014, 0.534], ["Ga", 0.0017, 0.8335, 0.5333], ["Ga", 0.0005, 0.3314, 0.5344], ["N", 0.0, 0.5, 0.5207], ["N", 0.1667, 0.8333, 0.5207], ["N", 0.0, 0.0, 0.5207], ["N", 0.1667, 0.3333, 0.5207], ["N", 0.3333, 0.6667, 0.5207], ["N", 0.3333, 0.1667, 0.5207], ["N", 0.5, 0.5, 0.5207], ["N", 0.6667, 0.8333, 0.5207], ["N", 0.5, 0.0, 0.5207], ["N", 0.6667, 0.3333, 0.5207], ["N", 0.8333, 0.6667, 0.5207], ["N", 0.8333, 0.1667, 0.5207], ["Ga", 0.0, 0.5, 0.4796], ["Ga", 0.1667, 0.8333, 0.4796], ["Ga", 0.0, 0.0, 0.4796], ["Ga", 0.1667, 0.3333, 0.4796], ["Ga", 0.3333, 0.6667, 0.4796], ["Ga", 0.3333, 0.1667, 0.4796], ["Ga", 0.5, 0.5, 0.4796], ["Ga", 0.6667, 0.8333, 0.4796], ["Ga", 0.5, 0.0, 0.4796], ["Ga", 0.6667, 0.3333, 0.4796], ["Ga", 0.8333, 0.6667, 0.4796], ["Ga", 0.8333, 0.1667, 0.4796], ["N", 0.1667, 0.6667, 0.4662], ["N", 0.3333, 1.0, 0.4662], ["N", 0.1667, 0.1667, 0.4662], ["N", 0.3333, 0.5, 0.4662], ["N", 0.5, 0.8333, 0.4662], ["N", 0.5, 0.3333, 0.4662], ["N", 0.6667, 0.6667, 0.4662], ["N", 0.8333, 1.0, 0.4662], ["N", 0.6667, 0.1667, 0.4662], ["N", 0.8333, 0.5, 0.4662], ["N", 0.0, 0.8333, 0.4662], ["N", 1.0, 0.3333, 0.4662], ["Ga", 0.1667, 0.6667, 0.4251], ["Ga", 0.3333, 1.0, 0.4251], ["Ga", 0.1667, 0.1667, 0.4251], ["Ga", 0.3333, 0.5, 0.4251], ["Ga", 0.5, 0.8333, 0.4251], ["Ga", 0.5, 0.3333, 0.4251], ["Ga", 0.6667, 0.6667, 0.4251], ["Ga", 0.8333, 1.0, 0.4251], ["Ga", 0.6667, 0.1667, 0.4251], ["Ga", 0.8333, 0.5, 0.4251], ["Ga", 0.0, 0.8333, 0.4251], ["Ga", 1.0, 0.3333, 0.4251], ["N", 0.0, 0.5, 0.4117], ["N", 0.1667, 0.8333, 0.4117], ["N", 0.0, 0.0, 0.4117], ["N", 0.1667, 0.3333, 0.4117], ["N", 0.3333, 0.6667, 0.4117], ["N", 0.3333, 0.1667, 0.4117], ["N", 0.5, 0.5, 0.4117], ["N", 0.6667, 0.8333, 0.4117], ["N", 0.5, 0.0, 0.4117], ["N", 0.6667, 0.3333, 0.4117], ["N", 0.8333, 0.6667, 0.4117], ["N", 0.8333, 0.1667, 0.4117], ["Ga", 0.0, 0.5, 0.3706], ["Ga", 0.1667, 0.8333, 0.3706], ["Ga", 0.0, 0.0, 0.3706], ["Ga", 0.1667, 0.3333, 0.3706], ["Ga", 0.3333, 0.6667, 0.3706], ["Ga", 0.3333, 0.1667, 0.3706], ["Ga", 0.5, 0.5, 0.3706], ["Ga", 0.6667, 0.8333, 0.3706], ["Ga", 0.5, 0.0, 0.3706], ["Ga", 0.6667, 0.3333, 0.3706], ["Ga", 0.8333, 0.6667, 0.3706], ["Ga", 0.8333, 0.1667, 0.3706], ["N", 0.1667, 0.6667, 0.3572], ["N", 0.3333, 1.0, 0.3572], ["N", 0.1667, 0.1667, 0.3572], ["N", 0.3333, 0.5, 0.3572], ["N", 0.5, 0.8333, 0.3572], ["N", 0.5, 0.3333, 0.3572], ["N", 0.6667, 0.6667, 0.3572], ["N", 0.8333, 1.0, 0.3572], ["N", 0.6667, 0.1667, 0.3572], ["N", 0.8333, 0.5, 0.3572], ["N", 0.0, 0.8333, 0.3572], ["N", 1.0, 0.3333, 0.3572], ["H", 0.3333, 1.0, 0.3358], ["H", 0.1667, 0.1667, 0.3358], ["H", 0.3333, 0.5, 0.3358], ["H", 0.5, 0.8333, 0.3358], ["H", 0.6667, 0.6667, 0.3358], ["H", 0.6667, 0.1667, 0.3358], ["H", 0.8333, 0.5, 0.3358], ["H", 0.0, 0.8333, 0.3358], ["H", 1.0, 0.3333, 0.3358], ["Ga", 0.9914, 0.4998, 0.9955], ["Ga", 0.1676, 0.8325, 0.0003], ["Ga", 0.0007, 0.9995, 0.9975], ["Ga", 0.1645, 0.329, 0.9967], ["Ga", 0.323, 0.6563, 0.9978], ["Ga", 0.3336, 0.1618, 0.9977], ["Ga", 0.4985, 0.4968, 0.996], ["Ga", 0.6577, 0.8247, 0.9993], ["Ga", 0.5034, 0.9962, 0.9975], ["Ga", 0.6645, 0.332, 0.0077], ["Ga", 0.8295, 0.668, 0.0048], ["Ga", 0.8359, 0.1689, 0.0072], ["N", 0.1589, 0.6609, 0.0124], ["N", 0.3378, 0.9984, 0.0127], ["N", 0.1662, 0.1628, 0.0122], ["N", 0.3318, 0.4935, 0.012], ["N", 0.4924, 0.8267, 0.0128], ["N", 0.4971, 0.3315, 0.0131], ["N", 0.6582, 0.6614, 0.0142], ["N", 0.8306, 0.9974, 0.0122], ["N", 0.6663, 0.165, 0.0143], ["N", 0.8311, 0.4985, 0.0147], ["N", 0.0016, 0.8363, 0.0144], ["N", 0.0014, 0.338, 0.0124], ["Ga", 0.1662, 0.666, 0.0533], ["Ga", 0.334, 0.0, 0.0535], ["Ga", 0.1666, 0.1662, 0.0531], ["Ga", 0.3336, 0.4993, 0.0529], ["Ga", 0.4978, 0.8317, 0.0534], ["Ga", 0.4967, 0.3337, 0.0545], ["Ga", 0.6635, 0.6652, 0.0545], ["Ga", 0.8334, 0.997, 0.0545], ["Ga", 0.6646, 0.1644, 0.056], ["Ga", 0.8357, 0.5012, 0.0555], ["Ga", 0.002, 0.8354, 0.0547], ["Ga", 0.0038, 0.3373, 0.0541], ["N", 0.0, 0.5, 0.0679], ["N", 0.1667, 0.8333, 0.0679], ["N", 0.0, 0.0, 0.0679], ["N", 0.1667, 0.3333, 0.0679], ["N", 0.3333, 0.6667, 0.0679], ["N", 0.3333, 0.1667, 0.0679], ["N", 0.5, 0.5, 0.0679], ["N", 0.6667, 0.8333, 0.0679], ["N", 0.5, 0.0, 0.0679], ["N", 0.6667, 0.3333, 0.0679], ["N", 0.8333, 0.6667, 0.0679], ["N", 0.8333, 0.1667, 0.0679], ["Ga", 0.0, 0.5, 0.109], ["Ga", 0.1667, 0.8333, 0.109], ["Ga", 0.0, 0.0, 0.109], ["Ga", 0.1667, 0.3333, 0.109], ["Ga", 0.3333, 0.6667, 0.109], ["Ga", 0.3333, 0.1667, 0.109], ["Ga", 0.5, 0.5, 0.109], ["Ga", 0.6667, 0.8333, 0.109], ["Ga", 0.5, 0.0, 0.109], ["Ga", 0.6667, 0.3333, 0.109], ["Ga", 0.8333, 0.6667, 0.109], ["Ga", 0.8333, 0.1667, 0.109], ["N", 0.1667, 0.6667, 0.1224], ["N", 0.3333, 1.0, 0.1224], ["N", 0.1667, 0.1667, 0.1224], ["N", 0.3333, 0.5, 0.1224], ["N", 0.5, 0.8333, 0.1224], ["N", 0.5, 0.3333, 0.1224], ["N", 0.6667, 0.6667, 0.1224], ["N", 0.8333, 1.0, 0.1224], ["N", 0.6667, 0.1667, 0.1224], ["N", 0.8333, 0.5, 0.1224], ["N", 0.0, 0.8333, 0.1224], ["N", 1.0, 0.3333, 0.1224], ["Ga", 0.1667, 0.6667, 0.1634], ["Ga", 0.3333, 1.0, 0.1634], ["Ga", 0.1667, 0.1667, 0.1634], ["Ga", 0.3333, 0.5, 0.1634], ["Ga", 0.5, 0.8333, 0.1634], ["Ga", 0.5, 0.3333, 0.1634], ["Ga", 0.6667, 0.6667, 0.1634], ["Ga", 0.8333, 1.0, 0.1634], ["Ga", 0.6667, 0.1667, 0.1634], ["Ga", 0.8333, 0.5, 0.1634], ["Ga", 0.0, 0.8333, 0.1634], ["Ga", 1.0, 0.3333, 0.1634], ["N", 0.0, 0.5, 0.1769], ["N", 0.1667, 0.8333, 0.1769], ["N", 0.0, 0.0, 0.1769], ["N", 0.1667, 0.3333, 0.1769], ["N", 0.3333, 0.6667, 0.1769], ["N", 0.3333, 0.1667, 0.1769], ["N", 0.5, 0.5, 0.1769], ["N", 0.6667, 0.8333, 0.1769], ["N", 0.5, 0.0, 0.1769], ["N", 0.6667, 0.3333, 0.1769], ["N", 0.8333, 0.6667, 0.1769], ["N", 0.8333, 0.1667, 0.1769], ["Ga", 0.0, 0.5, 0.2179], ["Ga", 0.1667, 0.8333, 0.2179], ["Ga", 0.0, 0.0, 0.2179], ["Ga", 0.1667, 0.3333, 0.2179], ["Ga", 0.3333, 0.6667, 0.2179], ["Ga", 0.3333, 0.1667, 0.2179], ["Ga", 0.5, 0.5, 0.2179], ["Ga", 0.6667, 0.8333, 0.2179], ["Ga", 0.5, 0.0, 0.2179], ["Ga", 0.6667, 0.3333, 0.2179], ["Ga", 0.8333, 0.6667, 0.2179], ["Ga", 0.8333, 0.1667, 0.2179], ["N", 0.1667, 0.6667, 0.2313], ["N", 0.3333, 1.0, 0.2313], ["N", 0.1667, 0.1667, 0.2313], ["N", 0.3333, 0.5, 0.2313], ["N", 0.5, 0.8333, 0.2313], ["N", 0.5, 0.3333, 0.2313], ["N", 0.6667, 0.6667, 0.2313], ["N", 0.8333, 1.0, 0.2313], ["N", 0.6667, 0.1667, 0.2313], ["N", 0.8333, 0.5, 0.2313], ["N", 0.0, 0.8333, 0.2313], ["N", 1.0, 0.3333, 0.2313], ["H", 0.3333, 1.0, 0.2527], ["H", 0.1667, 0.1667, 0.2527], ["H", 0.3333, 0.5, 0.2527], ["H", 0.5, 0.8333, 0.2527], ["H", 0.6667, 0.6667, 0.2527], ["H", 0.6667, 0.1667, 0.2527], ["H", 0.8333, 0.5, 0.2527], ["H", 0.0, 0.8333, 0.2527], ["H", 1.0, 0.3333, 0.2527], ["O", 0.0379, 0.5627, 0.8062], ["Nd", 0.9063, 0.5461, 0.8457], ["O", 0.1981, 0.2681, 0.6952], ["Nd", 0.3566, 0.8218, 0.6559], ["O", 0.4896, 0.3385, 0.6862], ["Nd", 0.1647, 0.0265, 0.6489], ["O", 0.1292, 0.1801, 0.8535], ["O", 0.651, 0.3487, 0.7403], ["O", 0.8899, 0.9828, 0.8916], ["O", 0.0953, 0.6309, 0.8745], ["O", 0.7368, 0.6777, 0.754], ["O", 0.2906, 0.7498, 0.702], ["Nd", 0.9478, 0.3136, 0.799], ["O", 0.9322, 0.1014, 0.7878], ["O", 0.3606, 0.212, 0.6292], ["O", 0.7311, 0.0421, 0.8477], ["Nd", 0.4808, 0.6852, 0.9305], ["Nd", 0.3611, 0.4247, 0.6588], ["O", 0.7669, 0.2949, 0.6841], ["O", 0.7952, 0.6579, 0.6766], ["O", 0.9413, 0.4855, 0.9586], ["Nd", 0.1287, 0.5191, 0.7179], ["O", 0.9548, 0.7296, 0.9191], ["O", 0.3823, 0.8373, 0.8097], ["O", 0.8902, 0.333, 0.8465], ["Nd", 0.9959, 0.9994, 0.8199], ["O", 0.9973, 0.8498, 0.7856], ["O", 0.3534, 0.0453, 0.7514], ["Nd", 0.6579, 0.1803, 0.8705], ["O", 0.714, 0.6273, 0.8495], ["O", 0.2278, 0.0824, 0.9062], ["O", 0.0674, 0.4684, 0.6714], ["O", 0.962, 0.4048, 0.7535], ["Nd", 0.7597, 0.2108, 0.7333], ["Nd", 0.9443, 0.227, 0.6612], ["Nd", 0.5566, 0.2086, 0.6577], ["O", 0.1552, 0.8417, 0.9617], ["O", 0.3585, 0.167, 0.96], ["Nd", 0.2416, 0.9319, 0.7925], ["O", 0.5066, 0.1389, 0.827], ["Al", 0.0426, 0.1101, 0.7031], ["Nd", 0.3665, 0.986, 0.932], ["O", 0.4013, 0.3521, 0.7648], ["O", 0.6469, 0.8159, 0.9615], ["O", 0.8058, 0.2005, 0.908], ["O", 0.978, 0.0252, 0.6706], ["Nd", 0.6611, 0.5335, 0.7136], ["O", 0.9145, 0.1464, 0.7145], ["Nd", 0.2904, 0.2889, 0.9308], ["Nd", 0.6763, 0.8219, 0.8657], ["Nd", 0.3386, 0.1579, 0.8541], ["O", 0.4338, 0.3785, 0.88], ["O", 0.5081, 0.4845, 0.9571], ["Nd", 0.0441, 0.9077, 0.8879], ["O", 0.6565, 0.9386, 0.7518], ["O", 0.3411, 0.6489, 0.6294], ["O", 0.3128, 0.768, 0.9127], ["Al", 0.6147, 0.5052, 0.8762], ["O", 0.0812, 0.0143, 0.7269], ["O", 0.1773, 0.4066, 0.8988], ["O", 0.8372, 0.6804, 0.9673], ["O", 0.4797, 0.0174, 0.628], ["Nd", 0.2982, 0.4477, 0.8552], ["O", 0.976, 0.9659, 0.959], ["O", 0.1685, 0.7403, 0.7608], ["O", 0.7124, 0.4221, 0.8842], ["O", 0.7214, 0.3791, 0.6287], ["Nd", 0.2576, 0.6269, 0.7878], ["O", 0.9785, 0.622, 0.7143], ["Nd", 0.4987, 0.7732, 0.7194], ["O", 0.3028, 0.0165, 0.6819], ["O", 0.7519, 0.4885, 0.8013], ["Nd", 0.6885, 0.7643, 0.6563], ["Nd", 0.9223, 0.6002, 0.7657], ["O", 0.4302, 0.0379, 0.884], ["Nd", 0.1163, 0.5631, 0.9235], ["O", 0.8293, 0.8357, 0.6128], ["Al", 0.9891, 0.8149, 0.9521], ["Nd", 0.3148, 0.8075, 0.8643], ["Nd", 0.7799, 0.0134, 0.934], ["Nd", 0.8939, 0.5206, 0.6662], ["O", 0.2916, 0.6217, 0.9605], ["O", 0.6362, 0.6223, 0.904], ["O", 0.1358, 0.2943, 0.9597], ["Nd", 0.6376, 0.61, 0.8015], ["O", 0.5467, 0.5589, 0.6277], ["O", 0.6057, 0.884, 0.9055], ["O", 0.5722, 0.8758, 0.6753], ["O", 0.5486, 0.0221, 0.9606], ["Nd", 0.3488, 0.2186, 0.7245], ["Al", 0.3022, 0.3175, 0.7958], ["Nd", 0.1783, 0.8596, 0.7203], ["O", 0.7174, 0.1948, 0.7824], ["O", 0.1472, 0.8265, 0.6287], ["Nd", 0.9694, 0.2203, 0.8773], ["O", 0.1469, 0.2968, 0.6307], ["O", 0.7288, 0.8382, 0.8122], ["Nd", 0.5622, 0.2777, 0.7866], ["O", 0.5192, 0.6094, 0.6917], ["O", 0.4403, 0.3996, 0.8212], ["O", 0.2361, 0.1388, 0.8037], ["O", 0.3277, 0.5948, 0.7459], ["Nd", 0.8663, 0.9278, 0.7548], ["O", 0.4342, 0.6818, 0.8563], ["Nd", 0.6262, 0.9782, 0.802], ["O", 0.2034, 0.3993, 0.8054], ["O", 0.8052, 0.1278, 0.6258], ["O", 0.1568, 0.9153, 0.8455], ["Nd", 0.7377, 0.5271, 0.9329]]}, "definitions": "The barrier for holes is the channel's valence edge less the insulator's, and that for electrons is the insulator's conduction edge less the channel's. By our own rule, the glass's valence edge passes over one filled level for every 20 anions, which in oxides usually puts it 0.2 to 0.7 eV under the highest, and with nitrogen can put it further. Its conduction edge passes over up to as many empty levels that are spread over fewer than ten atoms.", "run_times": ["r²SCAN and HSE06 on the channel's crystal in our DFT code (4 atoms): 11 s on 16 vCPUs (Intel Xeon).", "melt, quench and vibrations of the glass with PET-MAD, 6 runs (95 atoms): 1,573 to 1,672 s each on 4 vCPUs (AMD EPYC).", "r²SCAN relaxation of the glass in our DFT code, 6 runs (95 atoms): 201 to 1,237 s each on 16 vCPUs (Intel Xeon).", "levels of the glass in our DFT code, once with HSE06 and twice with dielectric-dependent PBE0, 6 runs (95 atoms): 348 to 657 s each on 16 vCPUs (Intel Xeon).", "melt and quench of the insulator on the channel with PET-MAD, 10 runs (277 atoms): 1,190 to 2,598 s each on 16 vCPUs (AMD EPYC).", "r²SCAN relaxation of the stack in our DFT code, 10 runs (367 atoms): 561 to 1,844 s each on 16 vCPUs (Intel Xeon)."]}